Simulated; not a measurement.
{"formula": "Ag2Br13", "space_group": "P-1", "property": "orbital make-up of the electronic states", "method": {"name": "r²SCAN+rVV10, with Löwdin's projections of the states", "program": "our DFT code", "known_error": "In our tests on 61 crystals, our DFT code and VASP agreed within 0.05 eV on a centre and 1 point on a share nine times in ten, but another choice of orbitals often changes a share by 10 to 60% of itself, and typically moves a centre by 0.1 eV, or by 0.3 for an early metal's d and 0.7 for a metal's p."}, "notes": ["Our DFT code projects the states on free atoms' orbitals, made orthogonal by Löwdin's method, and our own script averages over energy, so counts and shares are approximate.", "A shell's centre is the mean energy of the middle 80% of its filled states, over all its element's atoms, and its marks are the means around their 10% and 90% points. Its count includes its share of the bonds, so a formally empty shell has one too.", "Energies are from the Fermi level, and states are counted down to −12 eV, or −17 for Br 4p. A shell may have gaps between its marks, so its centre is a mean and needn't be a level. Weight in a distant band can pull a mark far out, and the centre too.", "Densities of states are of both spins, and are converged to about 5%, except beside narrow peaks and in dips. Those at the Fermi level are averaged over about 0.1 eV, so beside a steep edge they take in its tail.", "The rest of the states lies in shells that aren't named, such as most elements' outer s, or in no orbital, as between the atoms. Most metals' empty p shells aren't projected on, so their neighbours' counts and shares take in part of that weight.", "These states are calculated without spin–orbit coupling, which would split Br 4p."], "caution": "The crystal's structure or ground state is in some doubt; see the notes after the results.", "structure": {"cell": {"a": 6.499, "b": 7.97, "c": 9.646, "alpha": 111.1, "beta": 97.36, "gamma": 104.14}, "sites": [["Ag", "2i", 0.1853, 0.8707, 0.1737], ["Br", "1a", 0, 0, 0], ["Br", "2i", 0.0976, 0.1697, 0.4471], ["Br", "2i", 0.2242, 0.4469, 0.3861], ["Br", "2i", 0.2043, 0.3581, 0.9185], ["Br", "2i", 0.3915, 0.7454, 0.3405], ["Br", "2i", 0.3071, 0.6316, 0.8409], ["Br", "2i", 0.4196, 0.915, 0.77]], "relaxed_in": "r²SCAN+rVV10", "starting_structure": "a calculated one from the Alexandria database"}, "values": {"filled_shells": {"Ag 4d": {"electrons_per_atom": 9.6, "centre_eV": -3.52, "lower_mark_eV": -4.8, "upper_mark_eV": -1.7}, "Br 4p": {"electrons_per_atom": 5.1, "centre_eV": -2.15, "lower_mark_eV": -4.9, "upper_mark_eV": -0.5}}, "states_at_the_fermi_level_per_eV_per_atom": 0.32, "mean_states_per_eV_per_atom_in_ranges_from_the_fermi_level": {"−1.5 to 0 eV": 1.27, "−0.3 to 0 eV": 0.69, "0 to 0.3 eV": 0.22, "0 to 1.5 eV": 0.13}, "shares_at_the_fermi_level_percent": {"Br 4p": 88, "Ag 4d": 10, "the rest": 2}, "states_at_the_fermi_level_per_eV_per_atom_of_its_element": {"Ag 4d": 0.25, "Br 4p": 0.33}}, "ground_state": {"method": "r²SCAN+rVV10", "program": "our DFT code", "energy_above_hull_meV_per_atom": 41, "magnetic_order": "none"}, "notes_on_the_results": {"notes": ["Within 1.5 eV of the Fermi level the density of states, per eV and atom and averaged over about 0.1 eV, is highest (1.61) at −0.65 eV. It stays above half of that from −2.78 to −0.18 eV, which reaches beyond those 1.5 eV. Unaveraged, it is under 0.002, as in a gap or a very light band, from about +0.78 to +1.63 eV.", "The remaining notes are on the crystal's structure and ground state.", "The crystal's relaxation moved far from the starting structure.", "By the formula's charges, there are holes on its Ag or its anions, which r²SCAN+rVV10 may spread too far. So the real crystal may have moments or a gap, as most other salts with such holes do in our calculations."]}, "run_times": {"this_property": ["Our DFT code, r²SCAN+rVV10 single point with density of states (15 atoms, 120 k-points, 880-point k-mesh for the density of states): 99 s on 16 vCPUs (Intel Xeon)."]}}